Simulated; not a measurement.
{"formula": "TiRhIn", "space_group": "P-62m", "property": "relaxed structure and formation energy", "method": {"name": "r²SCAN", "program": "dft", "known_error": "On alloys and other crystals with few anions or none in our tests, it missed measured formation enthalpies by 0.05 eV per atom and volumes by 1.5% on average. Its competing phases and elements may have used any of our builds. Put on one zero, their energies agreed within 0.13 meV per atom in nine of ten, but about one magnetic run in fifty ended in another state."}, "notes": ["A learned potential took the relaxation's first steps, and DFT finished it. No distortion of lower symmetry was looked for, except any that an order of spins or orbitals brings, so the crystal may be unstable against one.", "The hull is built from a list of measured and predicted phases of these elements, in the same method. Most of those were relaxed by a learned potential and then loosely by DFT, which in a few left the potential's cell as it was.", "In our tests the cohesive energies of 22 transition metals missed by 0.4 eV per atom on average, and a compound carries its elements' errors in proportion.", "The states at the Fermi level are averaged over about 0.1 eV.", "A label such as Rh1 counts that element's sites, in the structure's order.", "The formation energy is relative to ω-Ti (lower in r²SCAN than its usual form), fcc Rh and tetragonal In.", "Our list of phases has no other structure of this formula, so none was compared."], "caution": "Some of these results are doubtful; see the notes after them.", "values": {"formation_energy_eV_per_atom": -0.553, "energy_above_hull_meV_per_atom": 83, "cohesive_energy_eV_per_atom": 4.73, "band_gap_eV": 0.0, "states_at_fermi_level_per_eV_per_atom": 0.35, "unenhanced_sommerfeld_coefficient_mJ_per_K2_per_mol_of_atoms": 0.84, "density_g_per_cm3": 8.71, "volume_Å3_per_atom": 16.87, "magnetic_order": "ferromagnetic", "kind_of_order_is_decided_in_this_method": false, "net_moment_μB_per_formula_unit": 0.13, "dimensions_of_bonding": 3, "is_polar": false, "nearest_neighbours_Å": {"Rh–In": 2.67, "Ti–Rh": 2.82}, "neighbours": {"Ti": "5 Rh (4 at 2.82 and 1 at 2.89 Å), 6 In (2 at 2.93 and 4 at 3.02 Å) and 2 Ti at 3.05 Å", "Rh1": "6 In at 2.67 Å, 3 Ti at 2.89 Å and 2 Rh at 3.05 Å", "Rh2": "3 In at 2.71 Å, 6 Ti at 2.82 Å and 2 Rh at 3.05 Å", "In": "4 Rh (2 at 2.67 and 2 at 2.71 Å), 6 Ti (2 at 2.93 and 4 at 3.02 Å) and 2 In at 3.05 Å [anticuboctahedron]"}, "lowest_mixture_of_other_formulas": [{"formula": "Ti3Rh2In3", "space_group": "P-62m", "share_of_atoms": 0.533, "formation_energy_eV_per_atom": -0.554, "structure_is_from": "the Materials Project"}, {"formula": "Ti2Rh3In2", "space_group": "R-3m", "share_of_atoms": 0.467, "formation_energy_eV_per_atom": -0.731, "structure_is_from": "Alexandria"}], "energy_above_that_mixture_meV_per_atom": 83}, "structure": {"cell": {"a": 7.583, "c": 3.049}, "sites": [["Ti", "3f", 0.3808, 0, 0], ["Rh", "1a", 0, 0, 0], ["Rh", "2d", "1/3", "2/3", 0.5], ["In", "3g", 0.7102, 0, 0.5]], "relaxed_in": "r²SCAN", "before_relaxation": {"source": "a calculated one from the Alexandria database", "space_group": "P-62m", "cell": {"a": 7.655, "c": 3.036}, "sites": [["Ti", "3f", 0.3786, 0, 0], ["Rh", "1a", 0, 0, 0], ["Rh", "2d", "1/3", "2/3", 0.5], ["In", "3g", 0.7082, 0, 0.5]]}}, "notes_on_the_results": {"notes": ["The magnetic order is undecided, since the lowest states are too close to rank with confidence. DFT often gives a metal weak moments that the real one lacks, so this one's may not be real.", "In its magnetic order, a distortion strains the crystal by up to 1.6% and shifts atoms by up to 0.05 Å, which is averaged out in the structure that is given."]}, "run_times": {"relaxation_and_ground_state": ["The learned potential PET-MAD, first guess at the structure, which DFT may not use (9 atoms): 10 s on 4 vCPUs (AMD EPYC).", "r²SCAN single point, 11 runs: from 15 s (9 atoms, 300 k-points, light settings) to 1.8 min (18 atoms, 150 k-points, spin-polarised, light settings) on 4 vCPUs (Intel Xeon), summing to 9.2 min.", "r²SCAN single point, 5 runs (spin-polarised): from 38 s (9 atoms, 768 k-points) to 3.1 min (18 atoms, 384 k-points) on 16 vCPUs (Intel Xeon), summing to 7.3 min.", "r²SCAN relaxation, 3 runs (9 atoms): from 12 s (768 k-points, 5 steps) to 4.0 min (768 k-points, spin-polarised, 9 steps) on 16 vCPUs (Intel Xeon), summing to 4.7 min.", "r²SCAN relaxation (9 atoms, 300 k-points, 5 steps): 36 s on 4 vCPUs (Intel Xeon).", "r²SCAN single point with band energies (9 atoms, 768 k-points, bands at 250 k-points, spin-polarised): 65 s on 16 vCPUs (Intel Xeon).", "Together these used 4.2 vCPU-hours."]}}